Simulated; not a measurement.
{"formula": "Rb2LiGdF6", "space_group": "Fm-3m", "property": "band gap", "method": {"name": "HSE06, without phonons or spin–orbit coupling", "program": "dft", "known_error": "In our tests on 19 halides to which it gave over 6 eV, HSE06 was 2 eV narrower than the measured gap on average."}, "notes": ["The least direct gap is taken within one spin.", "HSE06's band edges were sought on its k-mesh, at points where the ground state's bands lie at or near their edges, and where its own levels pointed to a narrower gap. So a place that symmetry doesn't fix is usually taken from those bands, and is only rough.", "HSE06 with spin–orbit coupling isn't set up here for magnets.", "Coordinates of k are in the reciprocal axes of the conventional cell.", "The remaining notes are on the crystal's structure and ground state.", "r²SCAN can choose the wrong magnetic order, or give one to a crystal that really has none."], "caution": "The crystal's structure or ground state is in some doubt; see the notes after the results.", "structure": {"cell": {"a": 8.593}, "sites": [["Rb", "8c", 0.25, 0.25, 0.25], ["Li", "4a", 0, 0, 0], ["Gd", "4b", 0.5, 0.5, 0.5], ["F", "24e", 0.243, 0, 0]], "relaxed_in": "r²SCAN", "starting_structure": "a guess, made by putting other elements into another crystal's structure, and relaxing or resizing it with learned potentials"}, "values": {"band_gap_eV": 8.89, "gap_type": "indirect, but nearly direct", "valence_top_at": "near k = (0.33, 0.33, 0)", "conduction_bottom_at": "Γ", "least_direct_gap_eV": 8.9, "least_direct_gap_at": "Γ", "band_gap_with_spin_orbit_eV": null}, "ground_state": {"method": "r²SCAN", "program": "dft", "energy_above_hull_meV_per_atom": 47, "band_gap_eV": 6.22, "magnetic_order": "ferromagnetic", "kind_of_order_is_decided_in_this_method": false}, "notes_on_the_results": {"notes": ["Both edges belong to the majority spin.", "The remaining notes are on the crystal's structure and ground state.", "The magnetic order is undecided, since the lowest states are too close to rank with confidence."]}, "run_times": {"this_property": ["HSE06 single point with band energies (10 atoms, 3×3×3 k-mesh, bands at 4 k-points, spin-polarised): 10 s on 16 vCPUs (Intel Xeon)."]}}